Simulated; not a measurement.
{"formula": "Y2OS2", "space_group": "P2_1/c", "property": "vacancy", "of": {"defect": "O vacancy", "charge": 0}, "method": {"name": "r²SCAN supercell, relaxed in a fixed cell", "program": "dft", "known_error": "In 25 pure metals the vacancy's energy was 0.3 eV from the measured one on average and up to 1.1 eV off, and O's in twelve oxides 0.8 eV and up to 1.9; no alloy or metallic compound was checked, and of magnetic compounds only two oxides, whose O vacancies were 0.3 and 0.9 eV too high."}, "notes": ["It is in a supercell of 80 atoms that repeats every 12.0 Å.", "In the compound the chemical potential of O is at most its element's, and wherever it is lower, the vacancy costs less by as much.", "Only the neutral defect was calculated, though in a crystal with a gap a charged one may cost less.", "The remaining notes are on the crystal's structure and ground state.", "The gap in r²SCAN is typically 20 to 30% too narrow, by our tests."], "values": {"formation_energy_with_its_atom_put_in_its_element_eV": 6.82, "the_same_with_no_atom_moved_eV": 6.93, "element_as": "O₂ molecules", "change_of_net_moment_muB": 0.0}, "structure": {"cell": {"a": 8.282, "b": 6.89, "c": 6.866, "beta": 99.48}, "sites": [["Y", "4e", 0.0757, 0.1444, 0.3217], ["Y", "4e", 0.3612, 0.5541, 0.2497], ["O", "4e", 0.1166, 0.0872, 0.6494], ["S", "4e", 0.1801, 0.6335, 0.5758], ["S", "4e", 0.4241, 0.2234, 0.4694]], "relaxed_in": "r²SCAN", "starting_structure": "a measured one from the Crystallography Open Database"}, "ground_state": {"method": "r²SCAN", "program": "dft", "energy_above_hull_meV_per_atom": 11, "magnetic_order": "none"}, "notes_on_the_results": {"notes": ["Relaxing moves the nearest atoms: 4 Y by 0.05 Å outwards on average.", "The crystal's gap in r²SCAN is 2.95 eV, and the vacancy leaves 2.0 electrons in it, about 2.0 eV above the valence band.", "A learned potential (PET-OMat) gave DFT its first guess, and found no other low minimum by pushing the atoms around this vacancy."]}, "run_times": {"this_property": ["The learned potential PET-OMat, relaxations of a supercell with a vacancy (79 atoms, 1 defect position): 39 s on 16 vCPUs (AMD EPYC).", "r²SCAN relaxation in a fixed cell, 2 runs (4 k-points): 25 s (80 atoms, 4 steps) and 26 s (79 atoms, 6 steps) on 16 vCPUs (AMD EPYC).", "r²SCAN single point, 4 runs (79 atoms): from 14 s (4 k-points) to 44 s (4 k-points, spin-polarised) on 16 vCPUs (AMD EPYC), summing to 2.4 min.", "r²SCAN single point, 2 runs (20 atoms): 12 s (16 k-points) and 21 s (48 k-points) on 4 vCPUs (AMD EPYC).", "Together these used 64 vCPU-minutes.", "Its runs, timed or not, include those on the perfect crystal, but not any shared ones behind its element's energy."]}}